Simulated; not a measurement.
{"formula": "AgMnZrS4", "space_group": "Imma", "property": "refractive index and optical absorption", "method": {"name": "r²SCAN by independent particles, moved to HSE06's gap, without excitons, local fields, phonons or spin–orbit coupling", "program": "dft", "known_error": "We have no test on magnets, and in our tests on 54 other crystals with direct gaps over 1.2 eV, it missed the refractive index measured below the gap by 3% on average."}, "notes": ["HSE06 can hold up moments and open a false gap in a compound that is really a metal, as many with one d electron or a mixed valence are.", "The onsets share the error of HSE06's gap. In our tests on 44 magnetic insulators of 3d metals, HSE06 missed the measured gap, mostly an edge of absorption, by 0.7 eV on average, and was usually too wide.", "Coordinates of k are in the reciprocal axes of the conventional cell.", "The remaining notes are on the crystal's structure and ground state.", "r²SCAN can choose the wrong magnetic order, or give one to a crystal that really has none."], "caution": "Some of these results are doubtful; see the notes after them.", "structure": {"cell": {"a": 7.194, "b": 7.398, "c": 11.075}, "sites": [["Ag", "4e", 0, 0.25, 0.6454], ["Mn", "4c", 0.25, 0.25, 0.25], ["Zr", "4a", 0, 0, 0], ["S", "8h", 0, 0.0352, 0.2368], ["S", "8i", 0.2416, 0.25, 0.0063]], "relaxed_in": "r²SCAN", "starting_structure": "a calculated one from the Alexandria database"}, "values": {"refractive_index_at_long_wavelengths": 3.53, "electronic_permittivity": 12.4, "refractive_index_at_589_nm": 3.15, "refractive_index_at_589_nm_by_polarisation": {"along a": 3.22, "along b": 3.54, "along c": 2.64}, "birefringence_at_long_wavelengths": 0.191, "birefringence_at_589_nm": 0.898, "abbe_number": null, "onset_of_direct_absorption_at_1_per_μm_eV": 0.93, "onset_above_band_gap_eV": 0.32, "onset_of_direct_absorption_at_10_per_μm_eV": 1.05, "direct_absorption_at_589_nm_per_μm": 16, "efficiency_of_an_ideal_solar_cell_0.5_μm_thick_by_direct_absorption_percent": 16.1}, "ground_state": {"method": "r²SCAN", "program": "dft", "energy_above_hull_meV_per_atom": 18, "magnetic_order": "antiferromagnetic"}, "notes_on_the_results": {"notes": ["Every transition is moved up by 0.50 eV, which makes the least direct gap 0.93 eV, as in HSE06. The band gap in HSE06 is 0.61 eV, and without phonons nothing is absorbed between the two.", "The transition across r²SCAN's least direct gap, at a point near k = (0.5, 0.34, 0.5), is weak: its Kane energy 2|p|²/m is 0.34 eV, as a mean over polarisations (0.01 along a, 0.00 along b and 1.0 along c). No transition at that point up to 3.0 eV higher has a mean Kane energy of 1 eV.", "Some polarisation reaches 1 per μm at 0.93 eV, and at 1.03 eV all of them do, a spread of 0.10 eV. By axis, it is first reached at 1.03 eV along a, 1.00 eV along b and 0.93 eV along c.", "Up to 8 eV, the mean ε₂, smoothed, has peaks of 14 at 1.2 eV, 9.7 at 3.0 eV and 6.8 at 5.9 eV.", "Light of 589 nm lies above the direct gap, so the index there is the real part of a complex one, which we haven't tested and which can change fast with the wavelength. The mean index rises by 0.3844 from 656 to 486 nm, for an Abbe number of 5.6, which doesn't count, since the crystal absorbs at or near those wavelengths.", "Sunlight (AM1.5G) offers 61.8 mA/cm² above the band gap of 0.61 eV, of which a film 500 nm thick on a mirror, with no reflection at its front, absorbs 51.5 by direct transitions. With only the radiative loss of a perfect absorber with that gap, a film's efficiency would be 16.1%. That is as uncertain as the absorption near the edge.", "The shift exceeds the gap that it corrects, so the strength of the absorption near the edge is uncertain. Where that absorption is strong, the index is uncertain too, even at long wavelengths. In a magnet one shift for all transitions is crude, and those within an ion's own shell, which colour many such crystals, are missing.", "The remaining notes are on the crystal's structure and ground state.", "Calculated moments can open a gap as narrow as this crystal's in one that is really a metal, as r²SCAN's do in TaSe₂, though a real gap may also be wider."]}, "run_times": {"this_property": ["HSE06 single point with band energies, 2 runs (14 atoms, 3×3×3 k-mesh, spin-polarised): 54 s (bands at 8 k-points) and 55 s (bands at 4 k-points) on 16 vCPUs (AMD EPYC).", "PBEsol+U single point, 2 runs (14 atoms, 2×2×2 k-mesh, spin-polarised): 8 to 9 s each on 4 vCPUs (AMD EPYC).", "PBEsol+U search for the lowest filling of the orbitals (14 atoms, 2×2×2 k-mesh, spin-polarised, light settings): 8 s on 4 vCPUs (AMD EPYC).", "HSE06 single point with band energies (14 atoms, 3×3×3 k-mesh, bands at 9 k-points, spin-polarised): 5.2 min on 16 vCPUs (AMD EPYC).", "r²SCAN single point with independent-particle optics, 2 runs (14 atoms, 128 k-points, spin-polarised): 44 s (1 k-point for the optics, 38 empty bands) and 7.7 min (77 empty bands) on 16 vCPUs (AMD EPYC).", "Together these used 4.1 vCPU-hours."]}}